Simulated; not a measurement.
{"property": "migration barrier of a dopant or an impurity", "host": "YF3", "host_structure": "orthorhombic", "guest": "Ga", "defect": "interstitial Ga", "charge": 3, "unpaired_electrons": 0, "choice_of_charge": "A rough first look in r²SCAN tried the charges +3 and +1. This one was taken as the lowest of those over part of the gap. It needn't be the stable one at a given Fermi level.", "definition": "The highest point of the lowest path that was found on which the guest can travel without end in at least one direction, counted from the defect's lowest form (a form is a relaxed local minimum), at a fixed charge and spin. As for diffusion in equilibrium, the path needn't pass through that form, though a guest that starts there has to get out of it first. The guest may take a host atom's site while that atom stays beside it (within 3.3 Å for the lowest form, unless the path has a lower one, and about 4.6 Å on the way, or 0.3 Å more in the larger cell). It leaves out the energy to form the defect, and any trapping at others.", "method": "Plane-wave PAW DFT in our DFT code, on the host's r²SCAN lattice, with the supercell fixed and all atoms free. Forms were relaxed from many starts and joined by climbing-image elastic bands, in r²SCAN at 420 eV, in 64 sites with one mean-value k-point. The search then went on from its low forms and hops in 256 sites with the Γ point. In all it took 113 relaxations and 96 bands in r²SCAN. r²SCAN's barrier is from single points on the deciding structures, at 520 eV with one mean-value k-point. HSE06's adds to each of those the change from r²SCAN to HSE06 in the 64-site cell, where both relaxed the forms and the bands. HSE06 had no search of its own. The barrier has no spin polarisation. Single points at 420 eV, with the searches' k-points, then tested the lowest form and the highest saddle against r²SCAN's triplet and, if that lay under 2.5 eV above, against a start with opposite spins. Warnings about magnetism can come from those. A charged cell has a uniform background, and no correction, which would nearly cancel in a barrier. There is no zero-point, thermal, spin–orbit or added dispersion term.", "known_errors": "Against measured barriers of interstitials, r²SCAN missed 13 in covalent semiconductors, mostly silicon, by 0.11 eV on average (at worst 0.75 too low); 5 of H, Li and He in TiO₂, SnO₂ and In₂O₃ by 0.42 eV on average (at worst 1.15 too low); and 10 loosely measured ones, most in nitrides, by 0.43 eV on average (at worst 1.15 too low). HSE06 did about as well. None was of a halogen or in HfO₂, ZrO₂ or Al₂O₃, and a measured barrier can include trapping or be along a harder direction. The search can miss a lower form or path. A second one, with other random starts and twice the effort, moved 3 of 97 barriers by over 0.1 eV. VASP, on the same structures, came within 0.02 eV of 18 r²SCAN barriers of closed-shell defects in hosts with a gap, on average, and 0.11 at worst.", "migration_barrier_eV": {"r2SCAN": 1.98, "HSE06": 1.93}, "r2SCAN_barrier_is_for_travel": "along [0 1 0]", "directions": {"about": "These are r²SCAN's as relaxed, and those by extent count from form A. Directions and planes are in the conventional cell, and stand for their equivalents, which together may span more dimensions than one path does. All but the lowest had a lighter search, and so are upper bounds.", "r2SCAN_barriers_by_extent_of_travel_eV": {"along [0 1 0]": 1.98, "in all three dimensions": 2.3}}, "path": {"about": "Structures and energies here are r²SCAN's as relaxed, before the final single points, and energies count from form A. A letter stands for all of a form's copies by symmetry, and a hop may be taken either way. Up to five of the lowest forms are listed, with those on the path. Other atoms than those named may lie well off their sites.", "forms": {"A": {"r2SCAN_energy_eV": 0.0, "is": "Ga between the sites. Nearest to the guest are 6 F at 1.84 to 1.89 Å."}, "B": {"r2SCAN_energy_eV": 1.18, "is": "Ga between the sites. Nearest to the guest are 6 F at 1.80 to 1.96 Å."}, "C": {"r2SCAN_energy_eV": 1.71, "is": "Ga between the sites. Nearest to the guest are 6 F at 1.80 to 2.03 Å."}, "D": {"r2SCAN_energy_eV": 1.74, "is": "Ga between the sites, with a displaced Y atom 3.1 Å from it. Nearest to the guest are 5 F at 1.79 to 1.91 Å."}, "E": {"r2SCAN_energy_eV": 1.8, "is": "Ga between the sites. Nearest to the guest are 6 F at 1.80 to 1.98 Å."}, "F": {"r2SCAN_energy_eV": 1.91, "is": "Ga between the sites. Nearest to the guest are 6 F at 1.79 to 1.96 Å."}}, "hops": [{"hop": 1, "between": ["A", "B"], "largest_moves": "Ga by 1.4 Å", "r2SCAN_energies_along_it_eV": [0.0, 0.17, 0.68, 0.97, 1.06, 1.26, 1.18]}, {"hop": 2, "between": ["B", "F"], "largest_moves": "Ga by 0.9 Å and F by 0.8 Å", "r2SCAN_energies_along_it_eV": [1.18, 1.41, 1.86, 1.98, 1.91], "is_the_highest": true}], "a_sequence_of_hops_that_repeats": [1, 2, 2, 1], "at_the_highest_saddle": "Nearest to the guest are 5 F at 1.77 to 1.92 Å.", "in_HSE06": "Its value is from another path than this one, which comes close in r²SCAN."}, "r2SCAN_as_relaxed_by_sites_in_the_supercell_eV": {"64": 2.12, "256": 1.98, "64, for the larger cell's form and saddle": 2.12}, "structures": {"about": "The cells are the host's r²SCAN ones. The atoms are those within 4.5 Å of the guest, in Å from it, as r²SCAN relaxed them. The saddle needn't lie beside the lowest form.", "space_group": "Pnma (62)", "conventional_cell_ang": [[6.374, 0.0, 0.0], [0.0, 6.862, 0.0], [0.0, 0.0, 4.377]], "supercell_ang": [[12.748, 0.0, -8.754], [-12.748, 0.0, -8.754], [0.0, 13.723, 8.754]], "lowest_form": ["Ga 0.00 0.00 0.00", "F -0.27 -1.73 -0.59", "F 0.27 1.73 0.58", "F -0.88 -0.47 1.58", "F 0.88 0.47 -1.58", "F 1.74 -0.42 0.59", "F -1.74 0.42 -0.59", "F 1.01 0.43 2.83", "F -1.01 -0.43 -2.83", "Y -2.46 -1.94 0.38", "Y 2.46 1.94 -0.38", "Y 1.06 -1.87 2.43", "Y -1.06 1.88 -2.43", "Y -0.82 1.85 2.70", "Y 0.82 -1.84 -2.70", "F -0.89 -2.95 1.68", "F 0.89 2.95 -1.68", "F 2.09 -2.94 0.64", "F -2.09 2.94 -0.64", "F 2.88 -1.69 -1.74", "F -2.88 1.69 1.74", "F 3.29 1.70 1.72", "F -3.30 -1.70 -1.73", "F 4.09 0.43 -0.52", "F -4.09 -0.42 0.52", "F 1.10 3.03 2.75", "F -1.10 -3.03 -2.75", "F 1.03 -3.84 -1.66", "F -1.03 3.85 1.66", "Y 4.01 -1.74 0.24", "Y -4.02 1.74 -0.24", "F 3.20 -1.61 2.54", "F -3.21 1.62 -2.54", "F -2.14 0.41 3.84", "F 2.14 -0.40 -3.84", "F -0.24 -1.69 4.12", "F 0.23 1.70 -4.13", "F -2.14 -3.91 -0.50", "F 2.14 3.92 0.50"], "highest_saddle": ["Ga 0.00 0.00 0.00", "F 1.73 0.26 -0.26", "F -0.74 -1.11 1.23", "F -1.49 0.20 -1.04", "F -0.59 1.31 1.15", "F 0.25 -1.58 -1.07", "F 0.26 2.03 -1.13", "Y 0.66 0.34 -2.67", "Y -2.93 0.20 0.89", "F 2.07 -0.99 2.10", "Y 0.31 0.22 3.12", "F 2.16 1.43 2.19", "F -2.85 -1.89 0.01", "F 1.10 -3.17 0.84", "F 2.36 -1.07 -2.38", "Y -1.09 -3.36 0.24", "F -1.91 0.22 3.05", "F -2.82 2.27 0.02", "F -0.89 -1.03 -3.40", "F 2.47 1.53 -2.37", "Y 3.69 0.22 0.90", "Y -1.05 3.70 0.22", "F 1.13 3.59 0.84", "F 0.22 -2.01 3.29", "F -0.98 1.50 -3.43", "F 3.40 -1.90 -0.01", "F 0.20 2.44 3.23", "F 3.42 2.32 0.00", "Y 2.18 -3.21 -1.45", "F -1.97 -3.19 -2.05", "F -2.04 -3.23 2.28", "Y 2.17 3.63 -1.42"]}, "warnings_in_any_run_including_those_set_aside": {"cutoff_below_recommended": "The cutoff of 420 eV is below the recommended 500 eV.", "neb_end_point": "The last end point is at least 0.005 eV higher than another geometry on the same side of the energy maximum, so the barrier from this end point is underestimated."}, "run_times": ["a first look at one charge, with several r²SCAN relaxations side by side, in our DFT code (65 atoms): 110 s on 16 vCPUs (AMD EPYC).", "a stretch of the search, which is many r²SCAN relaxations and elastic bands, in our DFT code, 3 runs (65 to 257 atoms): 930 to 6,489 s each on 16 vCPUs (AMD EPYC).", "r²SCAN single point, in our DFT code, 2 runs (65 atoms): 16 to 24 s each on 16 vCPUs (AMD EPYC, Intel Xeon).", "r²SCAN single point, at the higher cutoff and on the finer mesh, in our DFT code, 4 runs (257 atoms): 75 to 99 s each on 16 vCPUs (AMD EPYC).", "relaxations in r²SCAN and then in HSE06, in our DFT code (65 atoms): 56 s on 16 vCPUs (AMD EPYC).", "elastic bands in r²SCAN and then in HSE06, with their ends' relaxations, in our DFT code, 3 runs (65 atoms): 202 to 282 s each on 16 vCPUs (AMD EPYC).", "HSE06 single point, in our DFT code (65 atoms): 26 s on 16 vCPUs (AMD EPYC).", "r²SCAN single points that test a closed shell against spin-polarised states, in our DFT code, 3 runs (65 to 257 atoms): 39 to 195 s each on 16 vCPUs (AMD EPYC)."]}